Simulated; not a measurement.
{"material": "amorphous B₀.₇Si₀.₃O₁.₆₅ on 4H-SiC", "family": "amorphous insulators on GaN and silicon carbide", "design": {"channel": "4H-SiC", "host": "B", "guest": "Si", "share": 0.3, "nitrogen": 0}, "what": "one periodic stack of amorphous B₀.₇Si₀.₃O₁.₆₅ and 4H-SiC(0001), with two interfaces", "formula": "B30C120H24O83Si133", "method": "Quenched from the melt with the learned potential PET-MAD, and partly relaxed in r²SCAN with the channel's inner planes held. The barriers use this stack's line-up, HSE06 edges for the channel, and dielectric-dependent PBE0 edges for the vibrating glass. The channel is two mirrored halves, whose backs are capped with hydrogen and face each other across a gap.", "check_against_measurements": {"summary": "Barriers for holes were compared with 18 photoemission values from three groups, mostly of simple oxides on GaN. A change of insulator within one group's values was 0.63 eV off, against 1.03 eV for predicting no change, but among the metal oxides alone it was hardly better than predicting no change. Barriers for electrons failed the same check (1.6 eV off, no better than no change), and oxynitrides, the interface's own dipole and the other properties are unchecked.", "properties": {"barrier for holes": {"bar": "missed, with an error in a change of 0.63 eV, where 0.5 was allowed and predicting no change gives 1.03", "least_change_taken_as_resolved": "0.65 eV"}}, "failed": {"barrier for electrons": "an error in a change of 1.63 eV, against a bar of 0.50 and 1.60 for predicting no change"}}, "known_limit": "Against 12 measured cases on GaN and SiC, ten of this method's conduction edges were within about 0.8 eV, as often high as low. MgO's was about 3 eV too low, and that of an oxide of Al and Ti 1.5 eV too high. So a change in the barrier for electrons between insulators was no better than predicting none.", "caveats": ["By our own rule, a cell is partly crystallised if its cations' strongest Bragg peak is over half a perfect crystal's. Glassy ones have 0.15 to 0.4 of it, and some lie between.", "The hybrid's gaps of these glasses can miss those of real films by about 2 eV either way. Silica's is 9.9 eV against a measured 8.9 (Afanas'ev and Stesmans, 2000), and MgO's barriers on GaN are 2.3 eV for holes and 0.1 for electrons, against a measured 1.2 and 2.8 (Supardan and colleagues, 2019)."], "quench_ps": 13.8, "partly_crystallised": false, "strongest_bragg_peak_of_the_cations": 0.158, "barriers_ev": {"electrons": 3.991, "holes": 3.08}, "r2scan_gap_at_one_k_point_ev": 2.078, "largest_force_left_ev_angstrom": 0.057, "structure_from_learned_potential": {"lattice_angstrom": [[9.228, 5.328, 0.0], [-9.228, 5.328, 0.0], [0.0, 0.0, 47.029]], "sites_fractional": [["Si", 0.9972, 0.4966, 0.5819], ["Si", 0.1656, 0.8276, 0.5836], ["Si", 0.0048, 0.006, 0.5823], ["Si", 0.1589, 0.3375, 0.5826], ["Si", 0.3285, 0.6693, 0.5827], ["Si", 0.3235, 0.1714, 0.584], ["Si", 0.5022, 0.4996, 0.5834], ["Si", 0.6703, 0.8493, 0.5831], ["Si", 0.4987, 0.0025, 0.5757], ["Si", 0.6589, 0.332, 0.5821], ["Si", 0.8344, 0.6721, 0.584], ["Si", 0.8425, 0.1766, 0.5826], ["C", 0.1636, 0.6656, 0.5683], ["C", 0.3302, 0.0031, 0.5713], ["C", 0.165, 0.1725, 0.5683], ["C", 0.335, 0.5035, 0.5713], ["C", 0.4979, 0.8349, 0.5688], ["C", 0.4938, 0.3314, 0.5687], ["C", 0.6667, 0.6741, 0.5713], ["C", 0.8381, 0.0063, 0.5691], ["C", 0.6677, 0.1684, 0.57], ["C", 0.8288, 0.501, 0.5703], ["C", 0.0026, 0.8355, 0.5703], ["C", 0.999, 0.3369, 0.5664], ["Si", 0.1654, 0.6657, 0.5289], ["Si", 0.332, 0.0006, 0.5291], ["Si", 0.1664, 0.1683, 0.529], ["Si", 0.3333, 0.5002, 0.53], ["Si", 0.4996, 0.8328, 0.5284], ["Si", 0.4981, 0.333, 0.5291], ["Si", 0.6669, 0.6683, 0.53], ["Si", 0.8351, 0.0014, 0.5292], ["Si", 0.6678, 0.1677, 0.5287], ["Si", 0.8326, 0.5006, 0.5297], ["Si", 0.0002, 0.833, 0.5297], ["Si", 0.0002, 0.3336, 0.5281], ["C", 0.1667, 0.5, 0.5159], ["C", 0.3333, 0.8333, 0.5159], ["C", 0.1667, 1.0, 0.5159], ["C", 0.3333, 0.3333, 0.5159], ["C", 0.5, 0.6667, 0.5159], ["C", 0.5, 0.1667, 0.5159], ["C", 0.6667, 0.5, 0.5159], ["C", 0.8333, 0.8333, 0.5159], ["C", 0.6667, 1.0, 0.5159], ["C", 0.8333, 0.3333, 0.5159], ["C", 0.0, 0.6667, 0.5159], ["C", 0.0, 0.1667, 0.5159], ["Si", 0.1667, 0.5, 0.4756], ["Si", 0.3333, 0.8333, 0.4756], ["Si", 0.1667, 1.0, 0.4756], ["Si", 0.3333, 0.3333, 0.4756], ["Si", 0.5, 0.6667, 0.4756], ["Si", 0.5, 0.1667, 0.4756], ["Si", 0.6667, 0.5, 0.4756], ["Si", 0.8333, 0.8333, 0.4756], ["Si", 0.6667, 1.0, 0.4756], ["Si", 0.8333, 0.3333, 0.4756], ["Si", 0.0, 0.6667, 0.4756], ["Si", 0.0, 0.1667, 0.4756], ["C", 0.1667, 0.6667, 0.4622], ["C", 0.3333, 0.0, 0.4622], ["C", 0.1667, 0.1667, 0.4622], ["C", 0.3333, 0.5, 0.4622], ["C", 0.5, 0.8333, 0.4622], ["C", 0.5, 0.3333, 0.4622], ["C", 0.6667, 0.6667, 0.4622], ["C", 0.8333, 0.0, 0.4622], ["C", 0.6667, 0.1667, 0.4622], ["C", 0.8333, 0.5, 0.4622], ["C", 0.0, 0.8333, 0.4622], ["C", 0.0, 0.3333, 0.4622], ["Si", 0.1667, 0.6667, 0.4221], ["Si", 0.3333, 0.0, 0.4221], ["Si", 0.1667, 0.1667, 0.4221], ["Si", 0.3333, 0.5, 0.4221], ["Si", 0.5, 0.8333, 0.4221], ["Si", 0.5, 0.3333, 0.4221], ["Si", 0.6667, 0.6667, 0.4221], ["Si", 0.8333, 0.0, 0.4221], ["Si", 0.6667, 0.1667, 0.4221], ["Si", 0.8333, 0.5, 0.4221], ["Si", 0.0, 0.8333, 0.4221], ["Si", 0.0, 0.3333, 0.4221], ["C", 1.0, 0.5, 0.4088], ["C", 0.1667, 0.8333, 0.4088], ["C", 0.0, 0.0, 0.4088], ["C", 0.1667, 0.3333, 0.4088], ["C", 0.3333, 0.6667, 0.4088], ["C", 0.3333, 0.1667, 0.4088], ["C", 0.5, 0.5, 0.4088], ["C", 0.6667, 0.8333, 0.4088], ["C", 0.5, 1.0, 0.4088], ["C", 0.6667, 0.3333, 0.4088], ["C", 0.8333, 0.6667, 0.4088], ["C", 0.8333, 0.1667, 0.4088], ["Si", 1.0, 0.5, 0.3686], ["Si", 0.1667, 0.8333, 0.3686], ["Si", 0.0, 0.0, 0.3686], ["Si", 0.1667, 0.3333, 0.3686], ["Si", 0.3333, 0.6667, 0.3686], ["Si", 0.3333, 0.1667, 0.3686], ["Si", 0.5, 0.5, 0.3686], ["Si", 0.6667, 0.8333, 0.3686], ["Si", 0.5, 1.0, 0.3686], ["Si", 0.6667, 0.3333, 0.3686], ["Si", 0.8333, 0.6667, 0.3686], ["Si", 0.8333, 0.1667, 0.3686], ["C", 0.1667, 0.6667, 0.3551], ["C", 0.3333, 0.0, 0.3551], ["C", 0.1667, 0.1667, 0.3551], ["C", 0.3333, 0.5, 0.3551], ["C", 0.5, 0.8333, 0.3551], ["C", 0.5, 0.3333, 0.3551], ["C", 0.6667, 0.6667, 0.3551], ["C", 0.8333, 0.0, 0.3551], ["C", 0.6667, 0.1667, 0.3551], ["C", 0.8333, 0.5, 0.3551], ["C", 0.0, 0.8333, 0.3551], ["C", 0.0, 0.3333, 0.3551], ["H", 0.1667, 0.6667, 0.3324], ["H", 0.3333, 0.0, 0.3324], ["H", 0.1667, 0.1667, 0.3324], ["H", 0.3333, 0.5, 0.3324], ["H", 0.5, 0.8333, 0.3324], ["H", 0.5, 0.3333, 0.3324], ["H", 0.6667, 0.6667, 0.3324], ["H", 0.8333, 0.0, 0.3324], ["H", 0.6667, 0.1667, 0.3324], ["H", 0.8333, 0.5, 0.3324], ["H", 0.0, 0.8333, 0.3324], ["H", 0.0, 0.3333, 0.3324], ["Si", 0.9984, 0.5024, 0.0004], ["Si", 0.1715, 0.8385, 0.0022], ["Si", 0.9984, 0.9991, 0.9994], ["Si", 0.1657, 0.3396, 0.0017], ["Si", 0.3373, 0.6679, 0.0002], ["Si", 0.3328, 0.1675, 0.9979], ["Si", 0.5022, 0.5033, 0.0002], ["Si", 0.6668, 0.8336, 0.0006], ["Si", 0.4982, 0.9969, 0.0013], ["Si", 0.6636, 0.3302, 0.9991], ["Si", 0.8404, 0.6658, 0.9994], ["Si", 0.8337, 0.1704, 0.999], ["C", 0.169, 0.6677, 0.013], ["C", 0.3361, 0.0058, 0.0141], ["C", 0.1663, 0.1683, 0.0119], ["C", 0.3355, 0.5019, 0.0143], ["C", 0.5008, 0.8329, 0.0146], ["C", 0.4986, 0.3336, 0.012], ["C", 0.6727, 0.6681, 0.0129], ["C", 0.8334, 0.0026, 0.0123], ["C", 0.6661, 0.1661, 0.0129], ["C", 0.8304, 0.497, 0.0134], ["C", 0.0012, 0.8348, 0.0136], ["C", 0.9971, 0.3355, 0.0138], ["Si", 0.1674, 0.6666, 0.0535], ["Si", 0.334, 0.0017, 0.0539], ["Si", 0.167, 0.1667, 0.053], ["Si", 0.334, 0.5006, 0.0539], ["Si", 0.5, 0.833, 0.054], ["Si", 0.4995, 0.3332, 0.053], ["Si", 0.6681, 0.6668, 0.0533], ["Si", 0.8332, 0.0006, 0.0531], ["Si", 0.6669, 0.1668, 0.0533], ["Si", 0.8323, 0.4992, 0.0535], ["Si", 0.9996, 0.8335, 0.0537], ["Si", 0.9988, 0.3337, 0.0537], ["C", 0.1667, 0.5, 0.0668], ["C", 0.3333, 0.8333, 0.0668], ["C", 0.1667, 1.0, 0.0668], ["C", 0.3333, 0.3333, 0.0668], ["C", 0.5, 0.6667, 0.0668], ["C", 0.5, 0.1667, 0.0668], ["C", 0.6667, 0.5, 0.0668], ["C", 0.8333, 0.8333, 0.0668], ["C", 0.6667, 1.0, 0.0668], ["C", 0.8333, 0.3333, 0.0668], ["C", 0.0, 0.6667, 0.0668], ["C", 0.0, 0.1667, 0.0668], ["Si", 0.1667, 0.5, 0.1071], ["Si", 0.3333, 0.8333, 0.1071], ["Si", 0.1667, 1.0, 0.1071], ["Si", 0.3333, 0.3333, 0.1071], ["Si", 0.5, 0.6667, 0.1071], ["Si", 0.5, 0.1667, 0.1071], ["Si", 0.6667, 0.5, 0.1071], ["Si", 0.8333, 0.8333, 0.1071], ["Si", 0.6667, 1.0, 0.1071], ["Si", 0.8333, 0.3333, 0.1071], ["Si", 0.0, 0.6667, 0.1071], ["Si", 0.0, 0.1667, 0.1071], ["C", 0.1667, 0.6667, 0.1205], ["C", 0.3333, 0.0, 0.1205], ["C", 0.1667, 0.1667, 0.1205], ["C", 0.3333, 0.5, 0.1205], ["C", 0.5, 0.8333, 0.1205], ["C", 0.5, 0.3333, 0.1205], ["C", 0.6667, 0.6667, 0.1205], ["C", 0.8333, 0.0, 0.1205], ["C", 0.6667, 0.1667, 0.1205], ["C", 0.8333, 0.5, 0.1205], ["C", 0.0, 0.8333, 0.1205], ["C", 0.0, 0.3333, 0.1205], ["Si", 0.1667, 0.6667, 0.1606], ["Si", 0.3333, 0.0, 0.1606], ["Si", 0.1667, 0.1667, 0.1606], ["Si", 0.3333, 0.5, 0.1606], ["Si", 0.5, 0.8333, 0.1606], ["Si", 0.5, 0.3333, 0.1606], ["Si", 0.6667, 0.6667, 0.1606], ["Si", 0.8333, 0.0, 0.1606], ["Si", 0.6667, 0.1667, 0.1606], ["Si", 0.8333, 0.5, 0.1606], ["Si", 0.0, 0.8333, 0.1606], ["Si", 0.0, 0.3333, 0.1606], ["C", 1.0, 0.5, 0.1739], ["C", 0.1667, 0.8333, 0.1739], ["C", 0.0, 0.0, 0.1739], ["C", 0.1667, 0.3333, 0.1739], ["C", 0.3333, 0.6667, 0.1739], ["C", 0.3333, 0.1667, 0.1739], ["C", 0.5, 0.5, 0.1739], ["C", 0.6667, 0.8333, 0.1739], ["C", 0.5, 1.0, 0.1739], ["C", 0.6667, 0.3333, 0.1739], ["C", 0.8333, 0.6667, 0.1739], ["C", 0.8333, 0.1667, 0.1739], ["Si", 1.0, 0.5, 0.2142], ["Si", 0.1667, 0.8333, 0.2142], ["Si", 0.0, 0.0, 0.2142], ["Si", 0.1667, 0.3333, 0.2142], ["Si", 0.3333, 0.6667, 0.2142], ["Si", 0.3333, 0.1667, 0.2142], ["Si", 0.5, 0.5, 0.2142], ["Si", 0.6667, 0.8333, 0.2142], ["Si", 0.5, 1.0, 0.2142], ["Si", 0.6667, 0.3333, 0.2142], ["Si", 0.8333, 0.6667, 0.2142], ["Si", 0.8333, 0.1667, 0.2142], ["C", 0.1667, 0.6667, 0.2276], ["C", 0.3333, 0.0, 0.2276], ["C", 0.1667, 0.1667, 0.2276], ["C", 0.3333, 0.5, 0.2276], ["C", 0.5, 0.8333, 0.2276], ["C", 0.5, 0.3333, 0.2276], ["C", 0.6667, 0.6667, 0.2276], ["C", 0.8333, 0.0, 0.2276], ["C", 0.6667, 0.1667, 0.2276], ["C", 0.8333, 0.5, 0.2276], ["C", 0.0, 0.8333, 0.2276], ["C", 0.0, 0.3333, 0.2276], ["H", 0.1667, 0.6667, 0.2503], ["H", 0.3333, 0.0, 0.2503], ["H", 0.1667, 0.1667, 0.2503], ["H", 0.3333, 0.5, 0.2503], ["H", 0.5, 0.8333, 0.2503], ["H", 0.5, 0.3333, 0.2503], ["H", 0.6667, 0.6667, 0.2503], ["H", 0.8333, 0.0, 0.2503], ["H", 0.6667, 0.1667, 0.2503], ["H", 0.8333, 0.5, 0.2503], ["H", 0.0, 0.8333, 0.2503], ["H", 0.0, 0.3333, 0.2503], ["O", 0.4912, 0.3138, 0.8598], ["B", 0.894, 0.234, 0.9382], ["Si", 0.6381, 0.1472, 0.6851], ["O", 0.2104, 0.9869, 0.7126], ["B", 0.5761, 0.6067, 0.9017], ["O", 0.5453, 0.1308, 0.9288], ["O", 0.0037, 0.1974, 0.7049], ["O", 0.1581, 0.1142, 0.7478], ["O", 0.5174, 0.566, 0.6851], ["O", 0.0031, 0.4774, 0.6158], ["O", 0.2761, 0.6477, 0.758], ["O", 0.741, 0.2658, 0.8672], ["O", 0.5049, 0.5268, 0.9656], ["B", 0.1085, 0.0734, 0.8212], ["B", 0.1945, 0.8204, 0.9408], ["Si", 0.3998, 0.2873, 0.8308], ["B", 0.9995, 0.3444, 0.6274], ["O", 0.8426, 0.6859, 0.6184], ["B", 0.3871, 0.4711, 0.7956], ["Si", 0.1323, 0.6811, 0.6887], ["O", 0.7079, 0.2356, 0.8173], ["B", 0.8389, 0.811, 0.8967], ["O", 0.5219, 0.6755, 0.9188], ["O", 0.6459, 0.8149, 0.9661], ["O", 0.2877, 0.1669, 0.6185], ["O", 0.0002, 0.3493, 0.6572], ["O", 0.6704, 0.3743, 0.9152], ["B", 0.4491, 0.0036, 0.9413], ["O", 0.0908, 0.7144, 0.7551], ["O", 0.8206, 0.0582, 0.7404], ["B", 0.0827, 0.9065, 0.6981], ["B", 0.975, 0.8427, 0.8513], ["B", 0.7137, 0.4459, 0.747], ["O", 0.6283, 0.3208, 0.6164], ["O", 0.6739, 0.9069, 0.6153], ["O", 0.8321, 0.1839, 0.9642], ["O", 0.1522, 0.3656, 0.9682], ["O", 0.8354, 0.4709, 0.8361], ["O", 0.0483, 0.7741, 0.6876], ["B", 0.7608, 0.3231, 0.8403], ["B", 0.6114, 0.4274, 0.6291], ["B", 0.1513, 0.1201, 0.6314], ["O", 0.5516, 0.0936, 0.7728], ["O", 0.1834, 0.8541, 0.9684], ["O", 0.9885, 0.954, 0.694], ["B", 0.9344, 0.3822, 0.6781], ["Si", 0.4315, 0.6599, 0.7558], ["B", 0.9512, 0.1712, 0.7323], ["O", 0.0357, 0.2631, 0.7537], ["O", 0.2208, 0.7054, 0.6594], ["O", 0.482, 0.9743, 0.9674], ["O", 0.5206, 0.2017, 0.6895], ["O", 0.1294, 0.3379, 0.6162], ["O", 0.1272, 0.026, 0.9235], ["O", 0.181, 0.8111, 0.618], ["O", 0.0675, 0.1258, 0.7988], ["Si", 0.6381, 0.7325, 0.6806], ["Si", 0.2783, 0.1745, 0.9302], ["O", 0.7709, 0.7428, 0.6617], ["O", 0.8651, 0.2119, 0.616], ["B", 0.5223, 0.3053, 0.7068], ["O", 0.557, 0.8275, 0.7508], ["O", 0.9697, 0.7129, 0.8489], ["O", 0.2357, 0.1555, 0.8356], ["O", 0.3606, 0.6684, 0.9653], ["Si", 0.7919, 0.3654, 0.8956], ["O", 0.3345, 0.1637, 0.9626], ["B", 0.9758, 0.6302, 0.9532], ["Si", 0.1412, 0.2204, 0.7704], ["Si", 0.6824, 0.9652, 0.6477], ["B", 0.9023, 0.5729, 0.8571], ["O", 0.6452, 0.3921, 0.7227], ["O", 0.6533, 0.3226, 0.9644], ["O", 0.0218, 0.9321, 0.8284], ["O", 0.3237, 0.9053, 0.9271], ["O", 0.6993, 0.4993, 0.6513], ["O", 0.3877, 0.1316, 0.7462], ["B", 0.2373, 0.7328, 0.6317], ["Si", 0.6081, 0.2376, 0.7916], ["O", 0.7981, 0.2851, 0.6882], ["Si", 0.9918, 0.0912, 0.6788], ["O", 0.4674, 0.608, 0.7859], ["O", 0.4861, 0.4659, 0.8959], ["O", 0.0278, 0.0211, 0.6166], ["O", 0.5273, 0.4816, 0.6175], ["B", 0.6224, 0.2727, 0.9371], ["O", 0.0681, 0.7062, 0.9306], ["O", 0.8769, 0.6646, 0.9648], ["O", 0.0122, 0.2271, 0.9291], ["O", 0.8445, 0.2914, 0.9189], ["O", 0.9325, 0.8837, 0.8752], ["O", 0.8245, 0.595, 0.7455], ["O", 0.8695, 0.8669, 0.9237], ["O", 0.245, 0.7357, 0.7143], ["B", 0.4593, 0.3329, 0.8871], ["O", 0.3251, 0.6942, 0.6167], ["O", 0.4288, 0.5479, 0.7317], ["O", 0.9033, 0.529, 0.8846], ["O", 0.3387, 0.8926, 0.755], ["O", 0.5702, 0.8136, 0.663], ["O", 0.0034, 0.514, 0.6919], ["O", 0.2911, 0.3632, 0.778], ["B", 0.9598, 0.6522, 0.7504], ["O", 0.1357, 0.1562, 0.6582], ["Si", 0.5061, 0.671, 0.9525], ["B", 0.2505, 0.0796, 0.735], ["B", 0.1404, 0.3041, 0.9426], ["O", 0.7002, 0.3828, 0.7723], ["O", 0.4732, 0.2444, 0.8056], ["B", 0.4516, 0.4861, 0.7088], ["Si", 0.6691, 0.934, 0.7273], ["O", 0.8409, 0.0352, 0.6619], ["O", 0.7022, 0.8236, 0.7093], ["O", 0.4157, 0.3416, 0.7072], ["O", 0.9906, 0.9938, 0.965], ["O", 0.3835, 0.2101, 0.9033], ["O", 0.6086, 0.022, 0.7085], ["B", 0.7739, 0.6448, 0.6445], ["B", 0.4245, 0.0333, 0.7571], ["O", 0.6162, 0.0718, 0.6535], ["B", 0.2495, 0.7508, 0.7444], ["B", 0.9954, 0.9619, 0.9369], ["O", 0.2588, 0.3145, 0.9305], ["O", 0.9949, 0.5227, 0.9655], ["O", 0.7132, 0.6834, 0.8908], ["O", 0.4077, 0.439, 0.8228]]}, "structure_after_r2scan": {"lattice_angstrom": [[9.228, 5.328, 0.0], [-9.228, 5.328, 0.0], [0.0, 0.0, 47.029]], "sites_fractional": [["Si", 0.9978, 0.493, 0.5824], ["Si", 0.1658, 0.8249, 0.5837], ["Si", 0.0058, 0.0031, 0.5824], ["Si", 0.1601, 0.3337, 0.5824], ["Si", 0.3292, 0.6668, 0.5829], ["Si", 0.3257, 0.1687, 0.5832], ["Si", 0.5028, 0.4963, 0.5835], ["Si", 0.6716, 0.844, 0.5836], ["Si", 0.4996, 1.0, 0.5761], ["Si", 0.6585, 0.3277, 0.5817], ["Si", 0.8345, 0.6678, 0.5841], ["Si", 0.8423, 0.1728, 0.5826], ["C", 0.1637, 0.6627, 0.5684], ["C", 0.331, 0.0001, 0.571], ["C", 0.1657, 0.1696, 0.568], ["C", 0.3357, 0.501, 0.5714], ["C", 0.4996, 0.8327, 0.5693], ["C", 0.4948, 0.3296, 0.5682], ["C", 0.6672, 0.6707, 0.5713], ["C", 0.8379, 0.0028, 0.5694], ["C", 0.6681, 0.1655, 0.5696], ["C", 0.8296, 0.4978, 0.5705], ["C", 0.0022, 0.8322, 0.5704], ["C", 0.9995, 0.334, 0.5665], ["Si", 0.1652, 0.665, 0.5291], ["Si", 0.3323, 0.0001, 0.529], ["Si", 0.1664, 0.1679, 0.5289], ["Si", 0.3334, 0.4997, 0.5301], ["Si", 0.4999, 0.8326, 0.5286], ["Si", 0.4982, 0.3328, 0.5289], ["Si", 0.6671, 0.6677, 0.5301], ["Si", 0.8352, 0.0009, 0.5294], ["Si", 0.6677, 0.167, 0.5286], ["Si", 0.8328, 0.5, 0.5298], ["Si", 0.0001, 0.8324, 0.5298], ["Si", 0.0002, 0.3332, 0.5282], ["C", 0.1667, 0.5, 0.5159], ["C", 0.3333, 0.8333, 0.5159], ["C", 0.1667, 1.0, 0.5159], ["C", 0.3333, 0.3333, 0.5159], ["C", 0.5, 0.6667, 0.5159], ["C", 0.5, 0.1667, 0.5159], ["C", 0.6667, 0.5, 0.5159], ["C", 0.8333, 0.8333, 0.5159], ["C", 0.6667, 1.0, 0.5159], ["C", 0.8333, 0.3333, 0.5159], ["C", 0.0, 0.6667, 0.5159], ["C", 0.0, 0.1667, 0.5159], ["Si", 0.1667, 0.5, 0.4756], ["Si", 0.3333, 0.8333, 0.4756], ["Si", 0.1667, 1.0, 0.4756], ["Si", 0.3333, 0.3333, 0.4756], ["Si", 0.5, 0.6667, 0.4756], ["Si", 0.5, 0.1667, 0.4756], ["Si", 0.6667, 0.5, 0.4756], ["Si", 0.8333, 0.8333, 0.4756], ["Si", 0.6667, 1.0, 0.4756], ["Si", 0.8333, 0.3333, 0.4756], ["Si", 0.0, 0.6667, 0.4756], ["Si", 0.0, 0.1667, 0.4756], ["C", 0.1667, 0.6667, 0.4622], ["C", 0.3333, 0.0, 0.4622], ["C", 0.1667, 0.1667, 0.4622], ["C", 0.3333, 0.5, 0.4622], ["C", 0.5, 0.8333, 0.4622], ["C", 0.5, 0.3333, 0.4622], ["C", 0.6667, 0.6667, 0.4622], ["C", 0.8333, 0.0, 0.4622], ["C", 0.6667, 0.1667, 0.4622], ["C", 0.8333, 0.5, 0.4622], ["C", 0.0, 0.8333, 0.4622], ["C", 0.0, 0.3333, 0.4622], ["Si", 0.1667, 0.6667, 0.4221], ["Si", 0.3333, 0.0, 0.4221], ["Si", 0.1667, 0.1667, 0.4221], ["Si", 0.3333, 0.5, 0.4221], ["Si", 0.5, 0.8333, 0.4221], ["Si", 0.5, 0.3333, 0.4221], ["Si", 0.6667, 0.6667, 0.4221], ["Si", 0.8333, 0.0, 0.4221], ["Si", 0.6667, 0.1667, 0.4221], ["Si", 0.8333, 0.5, 0.4221], ["Si", 0.0, 0.8333, 0.4221], ["Si", 0.0, 0.3333, 0.4221], ["C", 1.0, 0.5, 0.4088], ["C", 0.1667, 0.8333, 0.4088], ["C", 0.0, 0.0, 0.4088], ["C", 0.1667, 0.3333, 0.4088], ["C", 0.3333, 0.6667, 0.4088], ["C", 0.3333, 0.1667, 0.4088], ["C", 0.5, 0.5, 0.4088], ["C", 0.6667, 0.8333, 0.4088], ["C", 0.5, 1.0, 0.4088], ["C", 0.6667, 0.3333, 0.4088], ["C", 0.8333, 0.6667, 0.4088], ["C", 0.8333, 0.1667, 0.4088], ["Si", 1.0, 0.5, 0.3686], ["Si", 0.1667, 0.8333, 0.3686], ["Si", 0.0, 0.0, 0.3686], ["Si", 0.1667, 0.3333, 0.3686], ["Si", 0.3333, 0.6667, 0.3686], ["Si", 0.3333, 0.1667, 0.3686], ["Si", 0.5, 0.5, 0.3686], ["Si", 0.6667, 0.8333, 0.3686], ["Si", 0.5, 1.0, 0.3686], ["Si", 0.6667, 0.3333, 0.3686], ["Si", 0.8333, 0.6667, 0.3686], ["Si", 0.8333, 0.1667, 0.3686], ["C", 0.1667, 0.6667, 0.3551], ["C", 0.3333, 0.0, 0.3551], ["C", 0.1667, 0.1667, 0.3551], ["C", 0.3333, 0.5, 0.3551], ["C", 0.5, 0.8333, 0.3551], ["C", 0.5, 0.3333, 0.3551], ["C", 0.6667, 0.6667, 0.3551], ["C", 0.8333, 0.0, 0.3551], ["C", 0.6667, 0.1667, 0.3551], ["C", 0.8333, 0.5, 0.3551], ["C", 0.0, 0.8333, 0.3551], ["C", 0.0, 0.3333, 0.3551], ["H", 0.1667, 0.6667, 0.3324], ["H", 0.3333, 0.0, 0.3324], ["H", 0.1667, 0.1667, 0.3324], ["H", 0.3333, 0.5, 0.3324], ["H", 0.5, 0.8333, 0.3324], ["H", 0.5, 0.3333, 0.3324], ["H", 0.6667, 0.6667, 0.3324], ["H", 0.8333, 0.0, 0.3324], ["H", 0.6667, 0.1667, 0.3324], ["H", 0.8333, 0.5, 0.3324], ["H", 0.0, 0.8333, 0.3324], ["H", 0.0, 0.3333, 0.3324], ["Si", 0.9988, 0.5012, 0.0009], ["Si", 0.1711, 0.837, 0.0022], ["Si", 0.9971, 0.9964, 0.9996], ["Si", 0.1645, 0.3364, 0.0014], ["Si", 0.3364, 0.6658, 0.0002], ["Si", 0.3317, 0.1653, 0.9987], ["Si", 0.5011, 0.5009, 0.0004], ["Si", 0.6654, 0.8311, 0.0004], ["Si", 0.4976, 0.9948, 0.0017], ["Si", 0.6625, 0.3281, 0.9993], ["Si", 0.8398, 0.6639, 0.9994], ["Si", 0.8325, 0.1685, 0.9996], ["C", 0.1691, 0.6669, 0.0133], ["C", 0.3355, 0.0037, 0.0143], ["C", 0.165, 0.166, 0.0121], ["C", 0.3338, 0.4992, 0.0141], ["C", 0.5004, 0.8311, 0.0146], ["C", 0.4981, 0.332, 0.0122], ["C", 0.672, 0.6664, 0.0128], ["C", 0.8323, 0.0004, 0.0123], ["C", 0.6652, 0.1644, 0.0131], ["C", 0.8295, 0.495, 0.0135], ["C", 0.0009, 0.8331, 0.0137], ["C", 0.9974, 0.3341, 0.0139], ["Si", 0.1676, 0.6665, 0.0536], ["Si", 0.3339, 0.0013, 0.0539], ["Si", 0.1666, 0.1663, 0.053], ["Si", 0.3335, 0.5, 0.0538], ["Si", 0.4999, 0.8326, 0.054], ["Si", 0.4994, 0.3329, 0.053], ["Si", 0.6682, 0.6665, 0.0532], ["Si", 0.8328, 0.0, 0.0531], ["Si", 0.6666, 0.1665, 0.0534], ["Si", 0.8319, 0.4987, 0.0534], ["Si", 0.9996, 0.8332, 0.0536], ["Si", 0.9989, 0.3335, 0.0537], ["C", 0.1667, 0.5, 0.0668], ["C", 0.3333, 0.8333, 0.0668], ["C", 0.1667, 1.0, 0.0668], ["C", 0.3333, 0.3333, 0.0668], ["C", 0.5, 0.6667, 0.0668], ["C", 0.5, 0.1667, 0.0668], ["C", 0.6667, 0.5, 0.0668], ["C", 0.8333, 0.8333, 0.0668], ["C", 0.6667, 1.0, 0.0668], ["C", 0.8333, 0.3333, 0.0668], ["C", 0.0, 0.6667, 0.0668], ["C", 0.0, 0.1667, 0.0668], ["Si", 0.1667, 0.5, 0.1071], ["Si", 0.3333, 0.8333, 0.1071], ["Si", 0.1667, 1.0, 0.1071], ["Si", 0.3333, 0.3333, 0.1071], ["Si", 0.5, 0.6667, 0.1071], ["Si", 0.5, 0.1667, 0.1071], ["Si", 0.6667, 0.5, 0.1071], ["Si", 0.8333, 0.8333, 0.1071], ["Si", 0.6667, 1.0, 0.1071], ["Si", 0.8333, 0.3333, 0.1071], ["Si", 0.0, 0.6667, 0.1071], ["Si", 0.0, 0.1667, 0.1071], ["C", 0.1667, 0.6667, 0.1205], ["C", 0.3333, 0.0, 0.1205], ["C", 0.1667, 0.1667, 0.1205], ["C", 0.3333, 0.5, 0.1205], ["C", 0.5, 0.8333, 0.1205], ["C", 0.5, 0.3333, 0.1205], ["C", 0.6667, 0.6667, 0.1205], ["C", 0.8333, 0.0, 0.1205], ["C", 0.6667, 0.1667, 0.1205], ["C", 0.8333, 0.5, 0.1205], ["C", 0.0, 0.8333, 0.1205], ["C", 0.0, 0.3333, 0.1205], ["Si", 0.1667, 0.6667, 0.1606], ["Si", 0.3333, 0.0, 0.1606], ["Si", 0.1667, 0.1667, 0.1606], ["Si", 0.3333, 0.5, 0.1606], ["Si", 0.5, 0.8333, 0.1606], ["Si", 0.5, 0.3333, 0.1606], ["Si", 0.6667, 0.6667, 0.1606], ["Si", 0.8333, 0.0, 0.1606], ["Si", 0.6667, 0.1667, 0.1606], ["Si", 0.8333, 0.5, 0.1606], ["Si", 0.0, 0.8333, 0.1606], ["Si", 0.0, 0.3333, 0.1606], ["C", 1.0, 0.5, 0.1739], ["C", 0.1667, 0.8333, 0.1739], ["C", 0.0, 0.0, 0.1739], ["C", 0.1667, 0.3333, 0.1739], ["C", 0.3333, 0.6667, 0.1739], ["C", 0.3333, 0.1667, 0.1739], ["C", 0.5, 0.5, 0.1739], ["C", 0.6667, 0.8333, 0.1739], ["C", 0.5, 1.0, 0.1739], ["C", 0.6667, 0.3333, 0.1739], ["C", 0.8333, 0.6667, 0.1739], ["C", 0.8333, 0.1667, 0.1739], ["Si", 1.0, 0.5, 0.2142], ["Si", 0.1667, 0.8333, 0.2142], ["Si", 0.0, 0.0, 0.2142], ["Si", 0.1667, 0.3333, 0.2142], ["Si", 0.3333, 0.6667, 0.2142], ["Si", 0.3333, 0.1667, 0.2142], ["Si", 0.5, 0.5, 0.2142], ["Si", 0.6667, 0.8333, 0.2142], ["Si", 0.5, 1.0, 0.2142], ["Si", 0.6667, 0.3333, 0.2142], ["Si", 0.8333, 0.6667, 0.2142], ["Si", 0.8333, 0.1667, 0.2142], ["C", 0.1667, 0.6667, 0.2276], ["C", 0.3333, 0.0, 0.2276], ["C", 0.1667, 0.1667, 0.2276], ["C", 0.3333, 0.5, 0.2276], ["C", 0.5, 0.8333, 0.2276], ["C", 0.5, 0.3333, 0.2276], ["C", 0.6667, 0.6667, 0.2276], ["C", 0.8333, 0.0, 0.2276], ["C", 0.6667, 0.1667, 0.2276], ["C", 0.8333, 0.5, 0.2276], ["C", 0.0, 0.8333, 0.2276], ["C", 0.0, 0.3333, 0.2276], ["H", 0.1667, 0.6667, 0.2503], ["H", 0.3333, 0.0, 0.2503], ["H", 0.1667, 0.1667, 0.2503], ["H", 0.3333, 0.5, 0.2503], ["H", 0.5, 0.8333, 0.2503], ["H", 0.5, 0.3333, 0.2503], ["H", 0.6667, 0.6667, 0.2503], ["H", 0.8333, 0.0, 0.2503], ["H", 0.6667, 0.1667, 0.2503], ["H", 0.8333, 0.5, 0.2503], ["H", 0.0, 0.8333, 0.2503], ["H", 0.0, 0.3333, 0.2503], ["O", 0.5044, 0.2931, 0.8633], ["B", 0.897, 0.237, 0.9396], ["Si", 0.6536, 0.1173, 0.689], ["O", 0.2111, 0.946, 0.7197], ["B", 0.5736, 0.5944, 0.9023], ["O", 0.5552, 0.1234, 0.9294], ["O", 0.0224, 0.1816, 0.7056], ["O", 0.1762, 0.0938, 0.7525], ["O", 0.5395, 0.5506, 0.6908], ["O", 0.0046, 0.4703, 0.6161], ["O", 0.3281, 0.612, 0.7508], ["O", 0.7618, 0.2536, 0.8717], ["O", 0.5026, 0.5216, 0.9657], ["B", 0.1178, 0.0628, 0.8243], ["B", 0.1954, 0.8178, 0.9409], ["Si", 0.4073, 0.2559, 0.8349], ["B", 0.0006, 0.3352, 0.6274], ["O", 0.842, 0.6767, 0.6186], ["B", 0.4075, 0.4514, 0.7992], ["Si", 0.1377, 0.6563, 0.6902], ["O", 0.7085, 0.192, 0.8232], ["B", 0.8398, 0.7941, 0.8974], ["O", 0.5173, 0.6636, 0.9187], ["O", 0.6425, 0.8093, 0.9659], ["O", 0.2939, 0.1644, 0.6176], ["O", 0.004, 0.3358, 0.6571], ["O", 0.6686, 0.3644, 0.9151], ["B", 0.4522, 0.9977, 0.9416], ["O", 0.1228, 0.6486, 0.7568], ["O", 0.8559, 0.0461, 0.7435], ["B", 0.0919, 0.8797, 0.7025], ["B", 0.9673, 0.8212, 0.8503], ["B", 0.7334, 0.402, 0.7533], ["O", 0.6212, 0.3067, 0.6157], ["O", 0.6774, 0.889, 0.6167], ["O", 0.8292, 0.1825, 0.9649], ["O", 0.1487, 0.3545, 0.9676], ["O", 0.8362, 0.4388, 0.8363], ["O", 0.0477, 0.7422, 0.6936], ["B", 0.7692, 0.2944, 0.8438], ["B", 0.6077, 0.415, 0.6286], ["B", 0.159, 0.1153, 0.6309], ["O", 0.5568, 0.0472, 0.7787], ["O", 0.183, 0.8523, 0.9683], ["O", 0.017, 0.9437, 0.6942], ["B", 0.9434, 0.36, 0.68], ["Si", 0.4853, 0.6426, 0.7596], ["B", 0.9814, 0.1606, 0.7337], ["O", 0.0696, 0.2578, 0.754], ["O", 0.2079, 0.6894, 0.6589], ["O", 0.48, 0.9679, 0.9679], ["O", 0.5341, 0.1675, 0.6945], ["O", 0.1293, 0.3285, 0.616], ["O", 0.1261, 0.0148, 0.9246], ["O", 0.1791, 0.8063, 0.618], ["O", 0.0917, 0.1312, 0.8024], ["Si", 0.6621, 0.7146, 0.6841], ["Si", 0.2751, 0.1652, 0.9313], ["O", 0.7941, 0.7233, 0.6653], ["O", 0.8647, 0.2045, 0.6161], ["B", 0.5482, 0.2755, 0.712], ["O", 0.6057, 0.8132, 0.7566], ["O", 0.9443, 0.6868, 0.8436], ["O", 0.241, 0.1309, 0.8406], ["O", 0.3591, 0.6639, 0.9653], ["Si", 0.8021, 0.3685, 0.8974], ["O", 0.3322, 0.1597, 0.9635], ["B", 0.9773, 0.628, 0.9536], ["Si", 0.1665, 0.2112, 0.7729], ["Si", 0.6942, 0.9408, 0.6497], ["B", 0.8925, 0.5534, 0.855], ["O", 0.6709, 0.3486, 0.7284], ["O", 0.649, 0.3179, 0.9646], ["O", 0.0195, 0.9218, 0.8293], ["O", 0.326, 0.9017, 0.9274], ["O", 0.6986, 0.4833, 0.6506], ["O", 0.3923, 0.0849, 0.7529], ["B", 0.2321, 0.7248, 0.6316], ["Si", 0.6083, 0.1914, 0.7973], ["O", 0.8123, 0.2575, 0.6911], ["Si", 0.0091, 0.0752, 0.6795], ["O", 0.4876, 0.5936, 0.7924], ["O", 0.4869, 0.4523, 0.8968], ["O", 0.0337, 0.0176, 0.6165], ["O", 0.5287, 0.4754, 0.6174], ["B", 0.6228, 0.2655, 0.9376], ["O", 0.0694, 0.7029, 0.9308], ["O", 0.8773, 0.6615, 0.9648], ["O", 0.0021, 0.2105, 0.9296], ["O", 0.8722, 0.3252, 0.923], ["O", 0.9379, 0.8583, 0.8762], ["O", 0.855, 0.5447, 0.7525], ["O", 0.8686, 0.8552, 0.924], ["O", 0.267, 0.7115, 0.7124], ["B", 0.4687, 0.3201, 0.8897], ["O", 0.3246, 0.6911, 0.6169], ["O", 0.5243, 0.5368, 0.7409], ["O", 0.8964, 0.529, 0.8837], ["O", 0.3651, 0.8483, 0.7554], ["O", 0.5899, 0.7876, 0.6654], ["O", 0.0145, 0.4883, 0.6948], ["O", 0.3203, 0.3521, 0.7793], ["B", 0.9911, 0.5946, 0.7543], ["O", 0.1489, 0.1486, 0.6582], ["Si", 0.5033, 0.6647, 0.9524], ["B", 0.259, 0.0431, 0.7412], ["B", 0.1334, 0.2907, 0.942], ["O", 0.7015, 0.3377, 0.7786], ["O", 0.4726, 0.1983, 0.8107], ["B", 0.5027, 0.4717, 0.7153], ["Si", 0.7038, 0.9188, 0.7314], ["O", 0.8567, 0.0156, 0.6626], ["O", 0.7341, 0.8123, 0.7117], ["O", 0.4524, 0.3247, 0.7121], ["O", 0.9853, 0.9873, 0.9653], ["O", 0.3877, 0.199, 0.9062], ["O", 0.633, 0.9983, 0.7132], ["B", 0.7814, 0.6292, 0.6451], ["B", 0.4359, 0.9877, 0.7612], ["O", 0.6258, 0.0428, 0.6575], ["B", 0.286, 0.7123, 0.7421], ["B", 0.9926, 0.9522, 0.9374], ["O", 0.2504, 0.3015, 0.9293], ["O", 0.9988, 0.5234, 0.9662], ["O", 0.7111, 0.6703, 0.8917], ["O", 0.4191, 0.408, 0.8258]]}, "definitions": "The barrier for holes is the channel's valence edge less the insulator's, and that for electrons is the insulator's conduction edge less the channel's. By our own rule, the glass's valence edge passes over one filled level for every 20 anions, which in oxides usually puts it 0.2 to 0.7 eV under the highest, and with nitrogen can put it further. Its conduction edge passes over up to as many empty levels that are spread over fewer than ten atoms.", "run_times": ["r²SCAN and HSE06 on the channel's crystal (8 atoms): 8 s on 16 vCPUs (Intel Xeon).", "melt, quench and vibrations of the glass with PET-MAD, 6 runs (122 atoms): 3,796 to 4,009 s each on 4 vCPUs (AMD EPYC).", "r²SCAN relaxation of the glass in the DFT code, 6 runs (122 atoms): 417 to 1,192 s each on 16 vCPUs (AMD EPYC, Intel Xeon).", "levels of the glass in the DFT code, once with HSE06 and twice with dielectric-dependent PBE0, 6 runs (122 atoms): 204 to 392 s each on 16 vCPUs (AMD EPYC).", "melt and quench of the insulator on the channel with PET-MAD, 10 runs (294 atoms): 834 to 2,207 s each on 16 vCPUs (AMD EPYC, Intel Xeon).", "r²SCAN relaxation of the stack in the DFT code, 10 runs (390 atoms): 211 to 672 s each on 16 vCPUs (AMD EPYC, Intel Xeon)."]}